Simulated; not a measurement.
{"formula": "HgGa4As4Se", "space_group": "R3m", "property": "surface energy and band edges", "of": {"face": "(1 0 -1 1)", "terminations": ["Se, with Ga at 0.17 Å beneath it as cut", "Ga, with As at 0.17 Å and Hg at 0.71 Å beneath it as cut"]}, "method": {"name": "r²SCAN+rVV10 on a slab", "program": "dft"}, "notes": ["The cut breaks 7.4 Ga–As (2.45 to 2.46 Å) and 3.0 Hg–Se (2.68 Å) bonds per nm², for the two new faces together.", "The slab's two sides differ, so its energy and stress are their means, and any pair of numbers is in the order of the terminations.", "The slab is bare and stoichiometric. A learned potential (PET-OMat) chose its cut.", "The values leave out spin–orbit coupling.", "The remaining notes are on the crystal's structure and ground state.", "Without spin–orbit coupling, a narrow gap in r²SCAN+rVV10 of a compound of Sb, Te, Hg or Tl can be too wide as well as too narrow.", "With spin–orbit coupling a gap in r²SCAN+rVV10 is usually too narrow, so it needn't be nearer the real one than the gap without."], "caution": "Some of these results are doubtful; see the notes after them.", "values": {"mean_surface_energy_J_per_m2": null, "ionisation_energy_eV": null, "electron_affinity_eV": null}, "structure": {"cell": {"a": 4.026, "c": 50.365}, "sites": [["Hg", "3a", 0, 0, 0], ["Ga", "3a", 0, 0, 0.1949], ["Ga", "3a", 0, 0, 0.3992], ["Ga", "3a", 0, 0, 0.5925], ["Ga", "3a", 0, 0, 0.7971], ["As", "3a", 0, 0, 0.0503], ["As", "3a", 0, 0, 0.2436], ["As", "3a", 0, 0, 0.4479], ["As", "3a", 0, 0, 0.8457], ["Se", "3a", 0, 0, 0.6402]], "relaxed_in": "r²SCAN+rVV10", "starting_structure": "a calculated one, made by putting other elements into a structure from the Materials Project or the Crystallography Open Database and relaxing it with the learned potential PET-OMat", "slab": {"atoms": 100, "thickness_A": 17.4, "surface_cell": {"a": 8.05, "b": 16.95, "gamma": 96.8}}}, "ground_state": {"method": "r²SCAN+rVV10", "program": "dft", "energy_above_hull_meV_per_atom": 17, "magnetic_order": "none"}, "notes_on_the_results": {"notes": ["As cut, the slab seems to have an electric field inside, from a polar cut or from charge that passes between its sides, and it wasn't relaxed. Another termination of this face needn't have one. Such a field tilts a slab's levels, and makes its energy depend on its thickness. So its figures are unreliable, and none is given as a value."], "on_the_method": {"known_error": "None applies, since it gives no value."}}, "run_times": {"this_property": ["The learned potential PET-OMat, first guess at the structure, which DFT may not use (10 atoms): 8 s on 4 vCPUs (AMD EPYC).", "The learned potential PET-OMat, screening and relaxations of candidate slabs, 4 runs (at most 128 atoms): from 34 s (1 face) to 4.7 min (14 faces) on 16 vCPUs, summing to 7.8 min.", "r²SCAN+rVV10 relaxation in a fixed cell, 7 runs (cell with vacuum): from 41 s (20 atoms, 54 k-points, 4 steps) to 3.5 min (90 atoms, 8 k-points, 7 steps) on 16 vCPUs (AMD EPYC), summing to 15 min.", "r²SCAN+rVV10 single point, 27 runs: from 12 s (10 atoms, 119 k-points) to 8.9 min (100 atoms, 28 k-points, cell with vacuum) on 16 vCPUs (AMD EPYC), summing to 69 min.", "r²SCAN+rVV10 single point, 2 runs: 29 s (20 atoms, 15 k-points, cell with vacuum) and 60 s (10 atoms, 170 k-points) on 4 vCPUs (AMD EPYC).", "r²SCAN+rVV10 single point (180 atoms, 14 k-points, cell with vacuum): 11 min on 32 vCPUs (Intel Xeon).", "r²SCAN+rVV10 single point with band energies, 2 runs (90 atoms, cell with vacuum): 4.8 min (7 k-points, bands at 15 k-points) and 6.0 min (10 k-points, bands at 17 k-points) on 16 vCPUs (AMD EPYC).", "r²SCAN+rVV10 single point with band energies (10 atoms, 100 k-points, bands at 1 k-point): 16 s on 4 vCPUs (AMD EPYC).", "HSE06 single point, 4 runs: from 28 s (10 atoms, 100 k-points) to 5.7 min (60 atoms, 4 k-points, cell with vacuum) on 16 vCPUs (AMD EPYC), summing to 11 min.", "Together these used 36 vCPU-hours.", "These runs were for 7 cuts of its faces together."]}}